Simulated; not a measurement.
{"formula": "YVO3", "space_group": "P2_1/c", "property": "refractive index and optical absorption", "method": {"name": "r²SCAN+U by independent particles, moved to HSE06's gap, without excitons, local fields, phonons or spin–orbit coupling", "program": "dft", "known_error": "We have no test on magnets, and in our tests on 54 other crystals with direct gaps over 1.2 eV, it missed the refractive index measured below the gap by 3% on average."}, "notes": ["The onsets share the error of HSE06's gap. In our tests on seven magnetic oxides of Ti or V, HSE06's gap was 0.9 to 2.2 eV wider than the measured one.", "Coordinates of k are in the reciprocal axes of the conventional cell.", "The remaining notes are on the crystal's structure and ground state.", "In our tests on oxides, the gap in r²SCAN with a U missed measured ones by 0.5 eV on average, and was about as often too wide as too narrow.", "r²SCAN+U can choose the wrong magnetic order, or give one to a crystal that really has none.", "With a U, an order of the d orbitals can distort a crystal far more than it really does."], "caution": "Some of these results are doubtful; see the notes after them.", "values": {"refractive_index_at_long_wavelengths": 2.15, "electronic_permittivity": 4.62, "refractive_index_at_589_nm": 2.23, "refractive_index_at_589_nm_by_polarisation": {"along b": 2.17, "at 3° from c": 2.18, "nearly perpendicular to the bc plane": 2.35}, "birefringence_at_long_wavelengths": 0.102, "birefringence_at_589_nm": 0.18, "abbe_number": 14, "onset_of_direct_absorption_at_1_per_μm_eV": 3.0, "onset_above_band_gap_eV": 0.2, "onset_of_direct_absorption_at_10_per_μm_eV": 3.08, "direct_absorption_at_589_nm_per_μm": 0, "efficiency_of_an_ideal_solar_cell_0.5_μm_thick_by_direct_absorption_percent": 4.0}, "structure": {"cell": {"a": 7.526, "b": 5.284, "c": 5.652, "beta": 90.08}, "sites": [["Y", "4e", 0.2501, 0.0213, 0.4293], ["V", "2a", 0, 0, 0], ["V", "2b", 0.5, 0, 0], ["O", "4e", 0.0561, 0.1954, 0.6898], ["O", "4e", 0.2502, 0.6117, 0.5394], ["O", "4e", 0.4417, 0.185, 0.7016]], "relaxed_in": "r²SCAN+U (U = 1 eV on V)", "starting_structure": "a measured one from the Crystallography Open Database"}, "measured": ["The measured optical gap is 1.6 eV, at a low temperature, by spectroscopic ellipsometry, on a single crystal, taken here to be of the form with space group Pnma (Tsvetkov et al., arXiv:cond-mat/0308224, 2003).", "A measured optical gap includes the effect of vibrations, which usually narrow it, by as much as 1 eV in the widest gaps. The exciton's binding lowers it too, and only some calculations include that. It can lie above a calculated one where the gap is indirect or forbidden, or where it is read from a Tauc plot, which depends on the kind of transition that is assumed."], "ground_state": {"method": "r²SCAN+U", "program": "dft", "energy_above_hull_meV_per_atom": 0, "magnetic_order": "antiferromagnetic"}, "notes_on_the_results": {"notes": ["Every transition is moved up by 1.44 eV, which makes the least direct gap 2.80 eV, as in HSE06. That is also its band gap.", "The transition across r²SCAN+U's least direct gap, at the zone-boundary point k = (0, 0.5, 0.5), is forbidden or nearly so: its Kane energy 2|p|²/m is under 0.01 eV. No transition at that point up to 3.0 eV higher has a mean Kane energy of 1 eV.", "The polarisations' onsets lie close together: their spread, from where one reaches 1 per μm to where all do, is 0.06 eV.", "The mean indices, the absorption, its onsets and the efficiency are from n and k averaged over the three principal polarisations, whose permittivities are the eigenvalues of the complex tensor. The electronic permittivity is the mean of those eigenvalues in the static limit, and so needn't be the mean index squared.", "Sunlight (AM1.5G) offers 3.1 mA/cm² above the band gap of 2.80 eV, of which a film 500 nm thick on a mirror, with no reflection at its front, absorbs 1.8. With only the radiative loss of a perfect absorber with that gap, a film's efficiency would be 4.0%. That is as uncertain as the absorption near the edge.", "The shift exceeds the gap that it corrects, so the strength of the absorption near the edge is uncertain. Where that absorption is strong, the index is uncertain too, even at long wavelengths. In a magnet one shift for all transitions is crude, and those within an ion's own shell, which colour many such crystals, are missing.", "The remaining notes are on the crystal's structure and ground state.", "The crystal's structure is within 0.1 Å of space group Pnma.", "The crystal's relaxation began in space group Pnma with 20 atoms in the primitive cell, and didn't keep that symmetry."]}, "run_times": {"this_property": ["HSE06 single point with band energies, 2 runs (20 atoms, 32 k-points, bands at 1 k-point, spin-polarised): 23 to 26 min each on 16 vCPUs (Intel Xeon).", "PBEsol+U single point (20 atoms, 12 k-points, spin-polarised): 55 s on 4 vCPUs (Intel Xeon).", "PBEsol+U single point (20 atoms, 12 k-points, spin-polarised): 6 s on 16 vCPUs (Intel Xeon).", "PBEsol+U search for the lowest filling of the orbitals (20 atoms, 12 k-points, spin-polarised, light settings): 2.0 min on 4 vCPUs (Intel Xeon).", "r²SCAN+U single point with independent-particle optics, 2 runs (20 atoms, 160 k-points, spin-polarised): 2.7 min (1 k-point for the optics, 65 empty bands) and 41 min (93 empty bands, k·p interpolation between the k-points) on 16 vCPUs (Intel Xeon).", "Together these used 25 vCPU-hours."]}}